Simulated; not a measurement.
{"formula": "InF3", "space_group": "R-3c", "property": "point defect", "of": {"defect": "interstitial F"}, "method": {"name": "HSE06 supercell at one k-point, with the atoms held where r²SCAN left them after a search in PBEsol, and corrected for its size", "program": "VASP 6.6.1, with our DFT code for the band gap and the permittivities, and pydefect 0.10.1 for the correction"}, "notes": ["Charges from +1 to −1 were calculated, in a supercell of 64 atoms whose images lie 10.6 Å apart. There, at one mean-value k-point, away from Γ, VASP relaxed eleven defect structures with PBEsol, and then, with r²SCAN, the best at each charge that the defect held. A relaxation stops, often at its first step in the second functional, once it is predicted to gain under 4 meV more in the first or 8 meV in the second, and that gain is counted. One that runs out of steps may have up to 50 meV left. The size correction (after Kumagai and Oba) uses a static permittivity of 5.8 to 6.5 by axis.", "Each charge's spin was chosen at a k-point that splits degenerate levels, and in PBEsol unless another came close there, so a higher one may be the true one. Only the nearest neighbours are listed, so longer bonds may be left out.", "The remaining notes are on the crystal's structure and ground state.", "The gap of a halide in r²SCAN is typically 25 to 35% too narrow, by our tests."], "caution": "Some of these results are doubtful; see the notes after them.", "values": {"host_band_gap_eV": 6.45, "stable_charges": [1, 0, -1], "transition_levels": [{"charges": "+1/0", "above_valence_band_eV": 1.31, "below_conduction_band_eV": 5.14}, {"charges": "0/-1", "above_valence_band_eV": 2.54, "below_conduction_band_eV": 3.91}]}, "structure": {"cell": {"a": 5.294, "c": 14.604}, "sites": [["In", "6b", 0, 0, 0], ["F", "18e", 0.3667, 0, 0.25]], "relaxed_in": "r²SCAN", "starting_structure": "a measured one from the Crystallography Open Database"}, "ground_state": {"method": "r²SCAN", "program": "our DFT code", "energy_above_hull_meV_per_atom": 0, "magnetic_order": "none"}, "notes_on_the_results": {"notes": ["VASP then ran HSE06 on three of the defect's structures and on the perfect cell, with the atoms held. Those are the states that were stable in r²SCAN or might become so, and the hybrid hasn't tested any other charge. The valence-band top is the perfect cell's highest level, moved by r²SCAN's step from its k-point to the true top, and the gap of 6.5 eV is HSE06's by our DFT code.", "As the Fermi level rises through the gap, the defect's charge goes from +1 to 0, then −1. (+1/0) lies 1.31 eV above the valence-band top and 5.14 eV below the conduction-band bottom. (0/−1) lies 2.54 eV above the valence-band top and 3.91 eV below the conduction-band bottom.", "Counting from the valence-band top, the study from r²SCAN's energies, in the same gap, has (+1/0) at 1.41 eV; (0/−1) at 2.65 eV.", "At a charge of −1, it has 2 In at 2.16 to 2.20 Å and 4 F at 2.46 to 2.62 Å, and one F atom has moved 1.1 Å away from it. At a charge of 0, with one unpaired electron and 93% of the atoms' spin on two F, it has 2 F at 1.96 to 2.33 Å and 2 In at 2.32 to 2.37 Å, and one F atom has moved 0.9 Å away from it. At a charge of +1, it has 2 F at 1.70 Å.", "In r²SCAN another spin lay about as low at a charge of +1. The hybrid wasn't run with that spin, so such a charge may be more stable than it seems here.", "In the study in r²SCAN, the last hole at a charge of +1 is bound hardly more deeply, if at all, than one that traps itself in the perfect crystal, which gains 1.75 eV with its self-interaction avoided. So it may belong or pass to the host, and that charge may not be stable. HSE06 often makes so wide a gap too narrow, by a few tenths of an eV or, in the widest, by over 2 eV, so levels may lie further from one edge or both than is given, and one just inside the true gap may be missed."], "on_the_method": {"known_error": "This sort of defect wasn't checked systematically, but donors' levels deeper than 0.1 eV were 0.3 eV from measured ones on average, and anion vacancies' 0.5 eV."}}, "run_times": {"this_property": ["Our DFT code, r²SCAN single point (8 atoms, 108 k-points): 9 s on 4 vCPUs (Intel Xeon Platinum 8375C).", "Our DFT code, HSE06 single point with band energies (8 atoms, 50 k-points, bands at 2 k-points): 12 s on 16 vCPUs (AMD EPYC).", "Our DFT code, r²SCAN single point with band energies (8 atoms, 196 k-points, bands at 4 k-points): 7 s on 4 vCPUs (AMD EPYC).", "Our DFT code, r²SCAN DFPT Γ-point phonons, permittivity and Born charges with their ground state (8 atoms, 108 k-points, further k-points of its own for the field's response): 16 s on 16 vCPUs (AMD EPYC).", "pydefect, finite-size charge corrections, 14 runs: 2 to 3 s each on 4 vCPUs, summing to 34 s.", "Its runs, timed or not, include those on the perfect crystal, and the semilocal search for the defect's structures."]}}